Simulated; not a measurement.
{"formula": "Sr2MnSb2", "space_group": "Pnma", "property": "Bader charges", "method": {"name": "r²SCAN+rVV10, with Bader's analysis of the density", "program": "our DFT code", "known_error": "In our tests on over 100 crystals, our DFT code's and VASP's mean charges of an element differed by 0.01 e in the median, and by about 0.3 e at most, in perchlorates, where our DFT code's match a calculation with all the electrons."}, "notes": ["Sites are numbered by element in the order of the structure's list, and are given only where an element's atoms differ by 0.05 e or more.", "A Bader charge is not an oxidation state: in a salt it's usually smaller, and in an alloy it also counts how the atoms share the space.", "Our own script averages the atoms' charges, and gives any maximum of the density on a bond between two like atoms of a non-metal or metalloid to those atoms.", "The values leave out spin–orbit coupling.", "The remaining notes are on the crystal's structure and ground state.", "Without a U, the gap in r²SCAN+rVV10 of a compound with moments on an open d shell can be several times too narrow.", "r²SCAN+rVV10 can choose the wrong magnetic order, or give one to a crystal that really has none."], "values": {"mean_charges_e": {"Sr": 1.41, "Mn": 0.56, "Sb": -1.69}, "charges_of_unlike_sites_e": {"Sr1": 1.37, "Sr2": 1.41, "Sr3": 1.4, "Sr4": 1.43, "Sb1": -1.84, "Sb2": -1.53, "Sb3": -1.67, "Sb4": -1.7}, "mean_basin_volumes_Å3": {"Sr": 21.3, "Mn": 17.1, "Sb": 49.8}}, "structure": {"cell": {"a": 15.971, "b": 14.508, "c": 8.255}, "sites": [["Sr", "4c", 0.1256, 0.25, 0.0035], ["Sr", "4c", 0.3733, 0.25, 0.0923], ["Sr", "8d", 0.1091, 0.0597, 0.6264], ["Sr", "8d", 0.1146, 0.5987, 0.0875], ["Mn", "4c", 0.0783, 0.25, 0.4033], ["Mn", "8d", 0.2024, 0.0876, 0.2586], ["Sb", "4c", 0.0013, 0.25, 0.707], ["Sb", "4c", 0.2478, 0.25, 0.4163], ["Sb", "8d", 0.0254, 0.0961, 0.2413], ["Sb", "8d", 0.2485, 0.5691, 0.4331]], "relaxed_in": "r²SCAN+rVV10", "starting_structure": "a measured one from the Crystallography Open Database"}, "ground_state": {"method": "r²SCAN+rVV10", "program": "our DFT code", "energy_above_hull_meV_per_atom": 0, "magnetic_order": "antiferromagnetic"}, "run_times": {"this_property": ["Our DFT code, r²SCAN+rVV10 single point with Bader charges (60 atoms, 24 k-points, spin-polarised): 5.0 min on 16 vCPUs (AMD EPYC)."]}}